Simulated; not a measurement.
{"formula": "Ca2CrNb2O8", "space_group": "P-1", "property": "band gap", "method": {"name": "HSE06, without phonons or spin–orbit coupling", "program": "dft", "known_error": "In our tests on 44 magnetic insulators of 3d metals, HSE06 missed the measured gap, mostly an edge of absorption, by 0.7 eV on average, and was usually too wide."}, "notes": ["HSE06's band edges were sought on its k-mesh, at points where the ground state's bands lie at or near their edges, and where its own levels pointed to a narrower gap. So a place that symmetry doesn't fix is usually taken from those bands, and is only rough.", "Excitations within a partly filled d shell can absorb light far below this gap.", "Coordinates of k are in the reciprocal axes of the conventional cell.", "The remaining notes are on the crystal's structure and ground state.", "r²SCAN+U can choose the wrong magnetic order, or give one to a crystal that really has none."], "caution": "The crystal's structure or ground state is in some doubt; see the notes after the results.", "structure": {"cell": {"a": 5.374, "b": 6.507, "c": 9.759, "alpha": 105.47, "beta": 90.71, "gamma": 92.32}, "sites": [["Ca", "2i", 0.2471, 0.0404, 0.4158], ["Ca", "2i", 0.2539, 0.6166, 0.5833], ["Cr", "2i", 0.2623, 0.8464, 0.9928], ["Nb", "2i", 0.2428, 0.493, 0.2309], ["Nb", "2i", 0.2477, 0.2174, 0.7718], ["O", "2i", 0.0096, 0.3569, 0.6288], ["O", "2i", 0.0394, 0.2708, 0.1286], ["O", "2i", 0.0945, 0.735, 0.1479], ["O", "2i", 0.1605, 0.9583, 0.6317], ["O", "2i", 0.3336, 0.3553, 0.3721], ["O", "2i", 0.4088, 0.0708, 0.8898], ["O", "2i", 0.4286, 0.5086, 0.8564], ["O", "2i", 0.4938, 0.7606, 0.3717]], "relaxed_in": "r²SCAN+U (U = 1 eV on Cr)", "starting_structure": "a calculated one from the Materials Project"}, "values": {"band_gap_eV": 2.81, "gap_type": "indirect", "valence_top_at": "near k = (−0.25, 0.08, 0.38)", "conduction_bottom_at": "near k = (0.43, 0.25, −0.21)", "least_direct_gap_eV": 2.84, "least_direct_gap_at": "near k = (0.42, 0.17, −0.19)", "sizes_of_the_largest_moments_within_atomic_spheres_μB": {"Cr": 3.06}}, "ground_state": {"method": "r²SCAN+U", "program": "dft", "energy_above_hull_meV_per_atom": 122, "band_gap_eV": 1.68, "magnetic_order": "antiferromagnetic"}, "notes_on_the_results": {"notes": ["The remaining notes are on the crystal's structure and ground state.", "The lowest calculated mixture of competing phases rests on the fitted energy of Cr, with which that metal's compounds are usually off by 0.1 eV for each of its atoms, and seldom by over 0.3. Alloys and other metal-rich compounds of Cr are left out in r²SCAN+U, and one of them might lower the mixture."]}, "run_times": {"this_property": ["HSE06 single point with band energies (26 atoms, 24 k-points, bands at 8 k-points, spin-polarised): 1.8 min on 16 vCPUs (AMD EPYC)."]}}